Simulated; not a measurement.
{"series": "Layers of Ir(Cp)* (Cp is cyclopentadienyl, C5H5), on the faces of conductors", "what_changes": "the face", "about": "These values are gathered from the members' own records, and the series may have further members that aren't given here. A pair of members is compared in the methods that have both. The methods disagree on it if two put it in opposite orders, each by more than any stated margin, and it's otherwise too close to tell if one is within that margin. Signs are counted likewise. A percentage is null where the mean size is within the margin. Agreement between methods doesn't show that they're right.", "quantities": [{"quantity": "the rise in the mean energy of a copy from a lone one to 1.5 a nm², with the layer's energy taken as linear between the calculated counts, in eV", "methods_and_checks": ["Plane-wave PAW DFT. rev-vdW-DF2 made the structures and vibrations, from starts that learned potentials proposed, and r²SCAN+rVV10, optB88-vdW and RPBE are single points on those structures. optB88-vdW is close kin to rev-vdW-DF2, so their agreement shows little. RPBE has no dispersion, so it binds large fragments too weakly, to the slab and to each other. A star marks what is adsorbed. Energies are electronic, with no zero-point energy unless they say so. PET-MAD ran with D3 dispersion. Each layer is the lowest that was found with every copy whole and touching the slab, and with no atom of the slab over about 1.8 Å from its site. It has to repeat with the cell, so an order that doesn't fit is missed. Copies may not come within bonding distance, of about 1.25 single bonds, except by metal, Si or B atoms, or as bare P. Nothing here tests a layer against breaking up, or against a compound of the film. Against the 7 densest layers seen in vacuum on Ru and Rh, the mean absolute error was 0.10 of a layer (17% of the mean size) in rev-vdW-DF2, 0.14 (23%) in r²SCAN+rVV10, 0.10 (17%) in optB88-vdW and 0.08 (14%) in RPBE. Ours end where one more molecule binds by under 30 kT, partly at assumed temperatures, and Cl's and Br's were 56% and 31% too dense in rev-vdW-DF2, though slow sticking may limit the measured ones. Against 2 measured falls of binding with coverage on Ru, the mean absolute error was 0.18 eV (41% of the mean size) in rev-vdW-DF2, 0.15 (34%) in r²SCAN+rVV10, 0.18 (40%) in optB88-vdW and 0.07 (16%) in RPBE. So rev-vdW-DF2 met our pass mark (20% in the layers, and 0.2 eV and 50% in the falls). No measured case was of a large ligand, or on Mo or a compound."], "members": [{"member": "Ir(100)", "rev-vdW-DF2": 0.11, "r²SCAN+rVV10": 0.12, "optB88-vdW": 0.11, "RPBE": 0.15}, {"member": "Ir(111)", "rev-vdW-DF2": 0.14, "r²SCAN+rVV10": 0.15, "optB88-vdW": 0.13, "RPBE": 0.15}, {"member": "Ir(211)", "rev-vdW-DF2": 0.12, "r²SCAN+rVV10": 0.12, "optB88-vdW": 0.11, "RPBE": 0.17}, {"member": "IrAl(110)", "rev-vdW-DF2": 0.12, "r²SCAN+rVV10": 0.15, "optB88-vdW": 0.16, "RPBE": 0.03}, {"member": "IrSi(011)", "rev-vdW-DF2": -0.02, "r²SCAN+rVV10": 0.01, "optB88-vdW": -0.05, "RPBE": 0.07}], "agreement": {"margin": 0.03, "all methods but RPBE": {"on_each_member's_sign": {"agree": 4, "disagree": 0, "too_close_to_tell": 1}, "on_each_pair's_order": {"agree": 4, "disagree": 0, "too_close_to_tell": 6}}, "all methods": {"on_each_member's_sign": {"agree": 3, "disagree": 1, "too_close_to_tell": 1}, "on_each_pair's_order": {"agree": 3, "disagree": 3, "too_close_to_tell": 4}}, "r²SCAN+rVV10 against rev-vdW-DF2": {"on_each_member's_sign": {"agree": 4, "disagree": 0, "too_close_to_tell": 1}, "on_each_pair's_order": {"agree": 4, "disagree": 0, "too_close_to_tell": 6}, "mean_difference": 0.016, "mean_absolute_difference_as_percent_of_the_mean_size": 15.7, "mean_absolute_difference_in_changes_between_members_as_percent_of_their_mean_size": 24.2}, "optB88-vdW against rev-vdW-DF2": {"on_each_member's_sign": {"agree": 4, "disagree": 0, "too_close_to_tell": 1}, "on_each_pair's_order": {"agree": 4, "disagree": 0, "too_close_to_tell": 6}, "mean_difference": -0.002, "mean_absolute_difference_as_percent_of_the_mean_size": 17.6, "mean_absolute_difference_in_changes_between_members_as_percent_of_their_mean_size": 45.5}, "RPBE against rev-vdW-DF2": {"on_each_member's_sign": {"agree": 3, "disagree": 0, "too_close_to_tell": 2}, "on_each_pair's_order": {"agree": 3, "disagree": 1, "too_close_to_tell": 6}, "mean_difference": 0.02, "mean_absolute_difference_as_percent_of_the_mean_size": 54.9, "mean_absolute_difference_in_changes_between_members_as_percent_of_their_mean_size": 121.2}}}]}